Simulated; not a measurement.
{"film": "amorphous In–Ga–Zn oxide (In:Ga:Zn = 5:1:6)", "defect": "one H in an oxygen vacancy", "method": "Plane-wave PAW DFT in VASP 6.6.1, with the potentials In_d, Ga_d_GW, Zn, O and H, at 450 eV, in a periodic amorphous cell of about 72 metal atoms, made self-consistent at the one k-point (¼, ¼, ¼). Each run begins with a rough one in PBEsol, which in a charged cell gives a BRMIX warning, as it starts from neutral atoms. Every run is a single point at a structure that r²SCAN relaxed in our DFT code, in a cell that a learned potential had quenched. A defect's structure is a minimum from a search about one site. It needn't be the lowest there, nor its charge the stable one. The cell has one defect for about 100 O, and a uniform background cancels any charge. Its O are matched to the perfect film's by the least movement, which also names any vacant site, and a distance from the defect is from the nearest of that site and its H. r²SCAN and LAK are meta-GGAs, and HSE06 is a screened hybrid. A shift is a core electron's binding energy, as XPS sees it, less its element's mean in the perfect cell. An initial-state shift has no hole, and is that of the depth of r²SCAN's 1s level, for the metals too. A shift with the hole comes from the cost in total energy of taking an electron from one atom's O 1s, In 3d, Ga 2p or Zn 2p shell and out of the cell, while the valence electrons relax, without spin, and the atoms and the other core electrons are held. That cost less the 1s level's depth is set against its mean over eight O, or two atoms of that metal, drawn at random from the perfect cell, and the difference is added to the initial-state shift. A defect's cell is aligned with the perfect one on the levels of the half of the atoms that lie furthest from the defect. The atoms described are any hydroxyl's O, the nearest metal to any H on metal and, where electrons are trapped, the nearby metal or pair of metals whose spheres gain most s electrons in r²SCAN. Beside an H, those must also match the metals that hold the electrons in our DFT code. If that leaves no O or no metal, the most changed one is added, which is that within 4 Å whose 1s level the defect moves most, up or down. In, Ga and Zn count as bonded to O within 2.65, 2.35 and 2.5 Å, and to H within 2.45, 2.2 and 2.25, and H to O within 1.3.", "film's_making": "The film is modelled by 7 cubic, periodic and stoichiometric cells of 162 atoms, with no surface and no hydrogen of their own. A learned potential cooled each from a melt, at 10 K/ps from 1,900 to 700 K, at no pressure. 1 more of this film's cells was dropped for beginning to crystallise. r²SCAN relaxed the cells to zero pressure, though a cube keeps a shear stress of about 1 GPa, and aged them: it put a vacancy (neutral, and +2) or a proton at each O, or a hydride beside each metal atom, relaxed, undid that and relaxed again, and kept any form that was over 0.04 eV lower with no O–O or metal–metal bond. A wider search can still find lower ones. A sputtered or ALD film isn't made so, and its structure may differ.", "known_errors": "An initial-state shift can have the wrong sign beside a defect: in our first 450 or so defects, r²SCAN's hole added 0.4 to 1.0 eV at a hydroxyl, and took 0.3 to 1.0 eV from a metal with trapped electrons, 0.2 ± 0.1 from a hydride's metal and 0.1 ± 0.2 from an O beside a vacancy. Beside a charged defect that was alone, with no free carriers, the shifts would be roughly 0.2 eV higher for each positive charge and lower for each negative one, which can be 100% of them, and that isn't added. The few drawn atoms leave the zero of the shifts with a hole unsure by about 0.04 eV, or 8% of a shift of 0.5 eV. In five defects' cells, a cutoff of 600 eV or four k-points moved r²SCAN's shifts by at most 0.01 eV, or 2% of their mean size. Between gases, such shifts were within about 5% of those of PySCF with all electrons, though each metal had only two or three gases. No larger cell was tried, and no second code has repeated a film.", "lab_check": "Against hydroxyls' measured O 1s shifts in eight crystalline hydroxides and oxyhydroxides, r²SCAN's were 14% (0.16 eV) off on average, mostly too small, which passes our bar of 25%. LAK's and HSE06's were 12% off. In amorphous InGaZnO₄, ZnGa₂O₄ and ZnAl₂O₄, seven separations of O 1s from a metal's line, less the same in that metal's own oxide, were 92% (0.23 eV) off in r²SCAN, which misses that bar, though the sources themselves scatter by 0.1 to 0.3 eV. The shifts of metal–metal bonds in GaSe and InSe had the right sign and were 33% too small, but are too few for a test. No shift at a vacancy or a hydride was checked.", "series": "XPS shifts: single H atoms in oxygen vacancies in amorphous In–Ga–Zn oxide (In:Ga:Zn = 5:1:6)", "cell": {"name": "cell 3, site 73", "atoms_with_no_defect": "In30 Ga6 Zn36 O90", "side_Å": 12.78, "film's_density_g/cm³": 6.14}, "charge": "+1", "hydrogen_is": "H on metal", "metals_about_the_vacant_site_in_the_perfect_film": "InGaZn", "atoms_within_4_Å_of_the_defect_or_described_below,_by_their_numbers_in_this_cell,_xyz_in_Å": "the vacant site: -0.31 0.02 -0.40; H 161: 0.00 0.00 0.00; Ga 33: 1.33 -0.94 0.05; Zn 60: -0.21 1.62 0.52; O 154: -0.73 -1.07 -2.36; O 111: -0.71 2.39 -1.35; O 94: 0.53 -2.60 0.27; In 22: -1.49 0.83 -2.74; O 126: 1.54 2.31 0.59; O 153: 2.41 -0.44 1.49; O 125: -1.52 1.88 1.87; O 101: 2.70 -0.84 -1.20; O 149: -2.49 -2.19 0.02; Zn 57: -1.10 -2.83 1.27; O 104: 0.57 0.98 -3.48; Zn 52: -2.15 -2.32 -1.93; In 3: 1.28 2.56 -2.13; In 26: -3.85 -0.67 0.50; Zn 55: 0.32 -3.58 -1.47; Zn 67: -1.85 0.60 3.34; In 13: 0.89 -1.12 -3.91; In 5: 2.79 1.66 2.24", "about_this_form": ["The perfect film here is a lower form of the cell, to which the search for this defect led, though the drawn atoms are the first form's."], "atoms": [{"line": "O 1s of atom 149", "is": "the most changed O within 4 Å", "neighbours_(and_how_many_O_each_metal_has)": "Zn at 1.98 Å (4 O), Zn at 1.98 Å (4 O), Zn at 2.04 Å (4 O), In at 2.09 Å (5 O)", "from_the_defect_Å": 3.14, "in_the_perfect_film": "Zn at 1.97 Å (4 O), Zn at 2.00 Å (4 O), Zn at 2.02 Å (4 O), In at 2.11 Å (5 O)", "moved_from_there_Å": 0.08, "initial-state_shift_in_r²SCAN_eV": 0.07, "of_which_the_change_from_the_perfect_film_eV": -0.16, "shift_with_the_hole_eV": {"r²SCAN": 0.03, "LAK": -0.01, "HSE06": 0.03}}, {"line": "Ga 2p of atom 33", "is": "the nearest metal to an H on metal", "neighbours": "O at 1.85, 1.86 and 1.87 Å; H at 1.63 Å; nearest metal In at 3.02 Å", "from_the_defect_Å": 1.63, "in_the_perfect_film": "O at 1.83, 1.87, 1.87 and 1.90 Å; nearest metal In at 3.06 Å", "moved_from_there_Å": 0.16, "initial-state_shift_in_r²SCAN_eV": 0.32, "of_which_the_change_from_the_perfect_film_eV": 0.44, "shift_with_the_hole_eV": {"r²SCAN": 0.15, "LAK": 0.13, "HSE06": 0.16}}], "other_atoms_within_4_Å": {"columns": "the atom (and its neighbours), its distance from the defect in Å, its initial-state shift in r²SCAN, and the change in that from the perfect film, in eV", "rows": ["Zn 60 (3 O and 1 H, was 4 O) 1.72 0.57 0.61", "O 154 (In2Zn, was In2Zn2) 2.28 -0.50 -0.01", "O 111 (In3Zn) 2.58 0.78 0.10", "O 94 (InGaZn2) 2.67 0.37 0.13", "In 22 (5 O) 2.74 0.41 0.06", "O 126 (In2Zn, was In3Zn) 2.84 -0.62 -0.15", "O 153 (In2GaZn) 2.87 0.06 -0.07", "O 125 (In2Zn2) 3.05 0.22 0.04", "O 101 (In3Ga, was In2Ga) 3.07 0.04 0.16", "Zn 57 (4 O) 3.29 0.47 0.04", "O 104 (In3Zn) 3.34 0.05 -0.03", "Zn 52 (4 O) 3.35 -0.14 -0.25", "In 3 (5 O, was 6 O) 3.45 0.01 -0.01", "In 26 (5 O) 3.72 -0.14 -0.18", "Zn 55 (4 O, was 5 O) 3.80 0.21 0.26", "Zn 67 (4 O) 3.86 0.29 -0.11", "In 13 (6 O) 3.88 0.27 -0.06", "In 5 (6 O) 3.94 -0.54 -0.19"]}, "initial-state_shifts_in_r²SCAN_of_the_cell's_89_O": {"mean_change_from_the_perfect_film_of_the_9_within_4_Å_eV": 0.0, "greatest_eV": {"here": 0.89, "at_the_same_sites_in_the_perfect_film": 0.92}, "number_over_+0.8_eV": {"here": 1, "at_the_same_sites_in_the_perfect_film": 2}}, "rough_addition_to_the_shifts_beside_the_defect_if_it_were_alone,_with_no_background_or_free_carriers,_as_a_point_charge_in_the_film's_calculated_static_permittivity_eV": 0.19, "mean_seconds_for_one_hole_on_16_vCPUs,_with_the_last_two_starting_from_r²SCAN's_orbitals": {"the start in PBEsol": 241, "r²SCAN": 380, "LAK": 448, "HSE06": 2661}, "run_times": ["r²SCAN ground state, with core levels and field gradients, in VASP, 2 runs (162 atoms): 588 to 595 s each on 16 vCPUs (AMD EPYC).", "single points with a core hole in r²SCAN, then LAK, then HSE06, in VASP, 2 runs (162 atoms): 3,249 to 4,213 s each on 16 vCPUs (AMD EPYC).", "LAK ground state, with core levels and field gradients, in VASP (162 atoms): 882 s on 16 vCPUs (AMD EPYC).", "HSE06 ground state, with core levels and field gradients, in VASP (162 atoms): 2,354 s on 16 vCPUs (AMD EPYC)."]}